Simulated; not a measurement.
{"material": "amorphous Al₀.₉Si₀.₁O₁.₅₅ on monolayer MoS₂", "family": "amorphous insulators on monolayer channels", "design": {"channel": "MoS2", "host": "Al", "guest": "Si", "share": 0.1, "nitrogen": 0}, "what": "one periodic stack of amorphous Al₀.₉Si₀.₁O₁.₅₅ and monolayer MoS₂, with two interfaces", "formula": "Al48Mo12H8O86S24Si5", "method": "A stack is periodic, with one perfect trigonal prismatic sheet of 12 formula units between the two faces of a film of the insulator. The film was melted and quenched alone by the learned potential PET-MAD, with every mass set to 25 u, and four hydrogens on each face, which extra anions balance (two H₂O in an oxide). Restraints kept it within 21 Å, the anions apart, and each hydrogen on an anion near its face. That potential, with D3's dispersion, laid the sheet on the film and set the stack's height. Then r²SCAN+rVV10 relaxed its atoms for up to about eight steps at Γ, and r²SCAN at one other k-point lined up the sheet and the film's middle by the potentials at their atoms. The insulator's edges are medians over 6 cells of the glass alone, which PET-MAD quenched and r²SCAN relaxed. They are from PBE0 with 1/ε∞ of exact exchange, in one snapshot of PET-MAD's zero-point and 300 K vibrations. The sheet is cut from the 2H crystal, as r²SCAN+rVV10 relaxes that. Its edges are the free sheet's in HSE06, each moved as spin–orbit coupling moves r²SCAN's. The code is our DFT code, but for the crystal, the spin–orbit shifts and the glass's ε∞, which are VASP's.", "check_against_measurements": {"summary": "This method failed its check, against 20 barriers for holes by photoemission on MoS₂ and WS₂ of one or more layers. A change of insulator was 1.31 eV off (root mean square), where 0.5 was allowed and predicting no change gives 1.28. The values were 1.0 eV off, and the worst, one each of TiO₂ and ZnO, 2.5 eV. Three changes of channel on silica were 0.95 eV off, against 0.57. Six conduction edges by internal photoemission were from 0.4 eV too low to 1.4 eV too high. These figures are from before hydrogen was tethered to the anions in the melt. The channel's gap, which the barrier for electrons subtracts, is unchecked, as are the density, the permittivity and the bonds.", "properties": {}}, "caveats": ["The barriers rest on the dipoles of the film's faces, which the potential and the assumed amount of hydrogen set, and the standard errors leave that out. The potential feels no long-range field, and nothing keeps a film unpolarised. So a stack's barriers are for the film's middle, between faces whose own can differ by 2 eV. An insulator that is grown on a sheet may meet it quite differently, and its screening of the sheet's gap isn't included.", "A stack has a gap if r²SCAN gives it over 0.3 eV at its one k-point. The others are averaged in, and the mean is unsound if they are the majority.", "By our own rule, a cell is partly crystallised if its cations' strongest Bragg peak is over half a perfect crystal's. Glassy ones have 0.15 to 0.4 of it, and some lie between.", "The hybrid's gaps of these glasses can miss those of real films by about 2 eV either way. Silica's is 9.9 eV against a measured 8.9 (Afanas'ev and Stesmans, 2000).", "The quick quench leaves defects in some films, such as molecules of water, or silicon with under four anions."], "against_photoemission": "This very pair wasn't compared. In the check's Al₂O₃ on monolayer MoS₂, the insulator's conduction edge over the channel's valence edge is 0.31 eV above one group's measured value, and the barrier for holes is 0.61 eV below one group's measured value. In the check's Al₂O₃ on multilayer MoS₂, the barrier for holes is within 0.1 eV of the median of 2 series of measurements (whose values span 0.0 eV). This design may miss by another amount.", "this_stack": {"electron_barrier_ev": 2.018, "hole_barrier_ev": 3.398, "r2scan_gap_at_one_k_point_ev": 2.129}, "mean_of_all_stacks": {"electron_barrier_ev": 2.231, "hole_barrier_ev": 3.182, "percent_with_a_gap": 93.75}, "partly_crystallised": false, "strongest_bragg_peak_of_the_cations": 0.171, "closest_pair_across_without_hydrogen": {"atoms": "S–O", "angstrom": 2.99}, "hydrogens_on_no_anion": 0, "oxygens_with_two_or_more_hydrogens": 1, "silicons_with_under_four_anions": 0, "quench_ps": 15.0, "structure_from_learned_potential": {"lattice_angstrom": [[11.0, 0.0, 0.0], [-5.5, 9.526, 0.0], [0.0, 0.0, 25.729]], "sites_fractional": [["Mo", 0.1658, 0.6667, 0.0604], ["S", 0.8328, 0.3337, 1.0], ["S", 0.8328, 0.3334, 0.1207], ["Mo", 0.3334, 0.001, 0.0604], ["S", 0.9999, 0.6675, 0.9999], ["S", 0.0003, 0.6679, 0.1209], ["Mo", 0.1671, 0.1668, 0.0609], ["S", 0.8348, 0.8342, 0.0003], ["S", 0.8324, 0.8324, 0.1208], ["Mo", 0.3315, 0.4996, 0.0603], ["S", 0.9988, 0.1673, 0.0016], ["S", 0.9993, 0.1673, 0.121], ["Mo", 0.4991, 0.8339, 0.0602], ["S", 0.1654, 0.5002, 1.0], ["S", 0.1664, 0.5013, 0.1209], ["Mo", 0.4996, 0.3337, 0.0602], ["S", 0.1667, 0.0004, 0.0003], ["S", 0.1669, 0.0003, 0.1212], ["Mo", 0.6662, 0.6663, 0.0598], ["S", 0.3325, 0.3332, 0.0001], ["S", 0.3336, 0.3347, 0.1209], ["Mo", 0.8317, 0.9991, 0.0609], ["S", 0.4983, 0.6662, 0.9996], ["S", 0.4993, 0.6668, 0.1203], ["Mo", 0.6658, 0.1674, 0.0606], ["S", 0.3325, 0.834, 0.9999], ["S", 0.3328, 0.8341, 0.1206], ["Mo", 0.8327, 0.5004, 0.0604], ["S", 0.4998, 0.1672, 0.9999], ["S", 0.4994, 0.168, 0.1208], ["Mo", 0.0006, 0.8338, 0.0607], ["S", 0.6665, 0.4997, 0.9996], ["S", 0.6646, 0.5008, 0.1203], ["Mo", 0.9998, 0.3353, 0.0607], ["S", 0.6664, 0.0016, 0.0005], ["S", 0.6651, 0.0, 0.121], ["O", 0.9403, 0.375, 0.5558], ["O", 0.7785, 0.9736, 0.4196], ["Al", 0.9568, 0.144, 0.8384], ["O", 0.5912, 0.5663, 0.8841], ["Al", 0.812, 0.7279, 0.6819], ["O", 0.2875, 0.6507, 0.748], ["Al", 0.6857, 0.5537, 0.8342], ["Al", 0.1407, 0.1969, 0.354], ["O", 0.0974, 0.5432, 0.384], ["O", 0.7451, 0.2902, 0.2877], ["O", 0.9414, 0.1508, 0.513], ["O", 0.4132, 0.9747, 0.5355], ["Al", 0.434, 0.5526, 0.8659], ["O", 0.0939, 0.4499, 0.4697], ["Al", 0.917, 0.3182, 0.7177], ["O", 0.8337, 0.8726, 0.5629], ["O", 0.0847, 0.5783, 0.6824], ["Al", 0.098, 0.9122, 0.4266], ["Al", 0.1587, 0.4205, 0.4094], ["Al", 0.796, 0.3225, 0.8194], ["O", 0.398, 0.3773, 0.4688], ["O", 0.1552, 0.8884, 0.5703], ["O", 0.6812, 0.1954, 0.496], ["O", 0.5719, 0.5816, 0.702], ["Si", 0.4896, 0.4894, 0.7515], ["O", 0.0611, 0.8495, 0.2853], ["O", 0.5332, 0.5771, 0.3203], ["Al", 0.1643, 0.2605, 0.7367], ["Al", 0.478, 0.2216, 0.7895], ["Al", 0.5256, 0.5462, 0.6345], ["Al", 0.2724, 0.2702, 0.5745], ["O", 0.7022, 0.6178, 0.5165], ["O", 0.4792, 0.189, 0.4265], ["O", 0.3489, 0.5322, 0.4028], ["Al", 0.1215, 0.7236, 0.5455], ["O", 0.2452, 0.0245, 0.4766], ["Al", 0.978, 0.918, 0.3196], ["O", 0.6718, 0.5915, 0.4134], ["O", 0.2888, 0.4001, 0.8789], ["O", 0.3744, 0.2121, 0.5423], ["Al", 0.0085, 0.9047, 0.5417], ["Al", 0.8894, 0.436, 0.6102], ["O", 0.2989, 0.6444, 0.3073], ["O", 0.8704, 0.235, 0.8478], ["O", 0.4504, 0.5756, 0.7925], ["O", 0.6607, 0.9188, 0.5182], ["O", 0.7923, 0.4941, 0.2216], ["Al", 0.3435, 0.2202, 0.6767], ["O", 0.623, 0.8691, 0.7751], ["Al", 0.8053, 0.6088, 0.5705], ["O", 0.9509, 0.7138, 0.5262], ["Al", 0.3749, 0.0968, 0.3658], ["Al", 0.3729, 0.2124, 0.4724], ["O", 0.563, 0.0231, 0.6886], ["Al", 0.6422, 0.7386, 0.5332], ["Al", 0.8011, 0.3655, 0.5154], ["O", 0.8096, 0.8645, 0.7158], ["O", 0.2153, 0.6529, 0.5734], ["O", 0.9842, 0.8514, 0.6527], ["O", 0.7477, 0.7051, 0.7968], ["O", 0.7281, 0.0459, 0.312], ["Al", 0.0506, 0.7262, 0.6685], ["Al", 0.9521, 0.07, 0.4483], ["Al", 0.1166, 0.504, 0.3196], ["O", 0.8378, 0.3071, 0.6577], ["O", 0.5388, 0.6955, 0.4742], ["O", 0.8954, 0.6456, 0.7148], ["O", 0.9772, 0.7237, 0.4226], ["O", 0.5677, 0.4196, 0.7846], ["O", 0.9045, 0.4183, 0.7654], ["O", 0.6236, 0.1888, 0.7954], ["O", 0.7909, 0.5451, 0.3199], ["O", 0.427, 0.7149, 0.861], ["Al", 0.318, 0.0417, 0.5672], ["O", 0.1425, 0.3638, 0.3379], ["Al", 0.3969, 0.0118, 0.6852], ["O", 0.2617, 0.9263, 0.3955], ["O", 0.7983, 0.1371, 0.7295], ["Al", 0.0566, 0.3381, 0.5218], ["O", 0.3483, 0.3526, 0.7297], ["Al", 0.0179, 0.027, 0.6443], ["O", 0.3961, 0.3592, 0.6286], ["O", 0.2324, 0.8538, 0.6963], ["O", 0.3146, 0.5539, 0.6552], ["O", 0.2135, 0.3902, 0.5601], ["O", 0.795, 0.8143, 0.3307], ["Al", 0.3076, 0.5719, 0.5857], ["Al", 0.2432, 0.792, 0.7593], ["O", 0.0416, 0.9957, 0.3814], ["O", 0.8606, 0.4903, 0.466], ["O", 0.2958, 0.1932, 0.3518], ["O", 0.5115, 0.9629, 0.4484], ["O", 0.1167, 0.0965, 0.5843], ["O", 0.0209, 0.093, 0.299], ["O", 0.864, 0.9744, 0.8159], ["Al", 0.0452, 0.5983, 0.439], ["O", 0.8082, 0.4958, 0.8323], ["O", 0.7465, 0.4237, 0.5703], ["O", 0.0871, 0.2288, 0.4197], ["Si", 0.6806, 0.1601, 0.3279], ["O", 0.6799, 0.8518, 0.9002], ["O", 0.9916, 0.9468, 0.4768], ["Al", 0.5904, 0.0321, 0.5319], ["Al", 0.3265, 0.9158, 0.4613], ["Al", 0.4312, 0.635, 0.347], ["O", 0.1037, 0.3739, 0.7151], ["O", 0.6915, 0.0796, 0.5898], ["Si", 0.2057, 0.5466, 0.6981], ["O", 0.4148, 0.1543, 0.7261], ["O", 0.8847, 0.073, 0.6336], ["Al", 0.5989, 0.8607, 0.4439], ["Al", 0.8233, 0.0319, 0.5638], ["O", 0.0672, 0.1291, 0.8881], ["Al", 0.9302, 0.5906, 0.7758], ["Al", 0.815, 0.63, 0.4598], ["O", 0.9623, 0.6209, 0.6113], ["O", 0.1529, 0.143, 0.6884], ["Al", 0.2331, 0.2373, 0.854], ["Al", 0.6145, 0.0331, 0.7576], ["Si", 0.7681, 0.8534, 0.776], ["O", 0.4201, 0.9009, 0.7789], ["Al", 0.4449, 0.744, 0.7906], ["O", 0.3619, 0.0943, 0.6338], ["Al", 0.7212, 0.9172, 0.3523], ["O", 0.4964, 0.6368, 0.5812], ["O", 0.093, 0.7213, 0.7938], ["O", 0.1141, 0.2194, 0.7997], ["O", 0.5494, 0.8017, 0.3759], ["Al", 0.614, 0.1508, 0.4315], ["Al", 0.6966, 0.6209, 0.3427], ["O", 0.7143, 0.628, 0.6252], ["Si", 0.8309, 0.4601, 0.2793], ["O", 0.5113, 0.0897, 0.3339], ["O", 0.3491, 0.1862, 0.8336], ["O", 0.186, 0.742, 0.4787], ["O", 0.9972, 0.509, 0.2794], ["Al", 0.4922, 0.5365, 0.4394], ["Al", 0.744, 0.1095, 0.6568], ["O", 0.7436, 0.2149, 0.3863], ["H", 0.9576, 0.1195, 0.2837], ["H", 0.0254, 0.7502, 0.284], ["H", 0.3096, 0.7369, 0.3058], ["H", 0.8221, 0.4571, 0.1937], ["H", 0.6741, 0.7604, 0.9031], ["H", 0.7509, 0.9, 0.8735], ["H", 0.0576, 0.1408, 0.925], ["H", 0.5112, 0.7896, 0.8793]]}, "structure_after_r2scan": {"lattice_angstrom": [[11.0, 0.0, 0.0], [-5.5, 9.526, 0.0], [0.0, 0.0, 25.729]], "sites_fractional": [["Mo", 0.1543, 0.6559, 0.062], ["S", 0.8207, 0.3229, 0.0019], ["S", 0.8211, 0.3227, 0.1229], ["Mo", 0.3211, 0.9893, 0.0624], ["S", 0.9874, 0.6563, 0.0016], ["S", 0.9885, 0.6563, 0.1231], ["Mo", 0.1547, 0.1556, 0.0628], ["S", 0.8226, 0.8232, 0.0019], ["S", 0.8199, 0.8213, 0.1231], ["Mo", 0.3203, 0.4886, 0.0618], ["S", 0.9868, 0.1558, 0.0029], ["S", 0.9874, 0.1558, 0.1233], ["Mo", 0.4874, 0.8227, 0.062], ["S", 0.1537, 0.489, 0.0013], ["S", 0.1551, 0.4899, 0.123], ["Mo", 0.4875, 0.3225, 0.062], ["S", 0.1545, 0.9892, 0.0019], ["S", 0.1548, 0.9892, 0.1234], ["Mo", 0.6541, 0.6556, 0.0616], ["S", 0.3203, 0.3212, 0.0015], ["S", 0.3214, 0.3231, 0.123], ["Mo", 0.8198, 0.9883, 0.0627], ["S", 0.4867, 0.6555, 0.0009], ["S", 0.4874, 0.6556, 0.1223], ["Mo", 0.6539, 0.1558, 0.0627], ["S", 0.3207, 0.8229, 0.0013], ["S", 0.321, 0.8223, 0.1229], ["Mo", 0.8207, 0.4899, 0.0624], ["S", 0.4879, 0.1556, 0.0015], ["S", 0.4873, 0.1564, 0.1232], ["Mo", 0.988, 0.8227, 0.0627], ["S", 0.6546, 0.4887, 0.0012], ["S", 0.6525, 0.4898, 0.1223], ["Mo", 0.9881, 0.3237, 0.0625], ["S", 0.6543, 0.9906, 0.002], ["S", 0.6531, 0.9883, 0.1233], ["O", 0.9451, 0.379, 0.5554], ["O", 0.7814, 0.9765, 0.4189], ["Al", 0.9588, 0.1474, 0.8382], ["O", 0.5934, 0.5703, 0.8842], ["Al", 0.8154, 0.7317, 0.6818], ["O", 0.2914, 0.6551, 0.7476], ["Al", 0.6878, 0.5573, 0.8344], ["Al", 0.1425, 0.1976, 0.3538], ["O", 0.1024, 0.5465, 0.3832], ["O", 0.7501, 0.2915, 0.2865], ["O", 0.9445, 0.1539, 0.5128], ["O", 0.4168, 0.9786, 0.5346], ["Al", 0.4362, 0.5559, 0.8658], ["O", 0.0985, 0.4534, 0.469], ["Al", 0.9197, 0.3218, 0.7173], ["O", 0.838, 0.8758, 0.5627], ["O", 0.0868, 0.5816, 0.6828], ["Al", 0.1013, 0.9156, 0.4255], ["Al", 0.1621, 0.4227, 0.4087], ["Al", 0.7976, 0.326, 0.8189], ["O", 0.4009, 0.3799, 0.4686], ["O", 0.159, 0.8921, 0.5695], ["O", 0.6863, 0.198, 0.4955], ["O", 0.574, 0.5835, 0.7018], ["Si", 0.4908, 0.492, 0.7513], ["O", 0.0641, 0.852, 0.2833], ["O", 0.5384, 0.5796, 0.3192], ["Al", 0.1657, 0.2624, 0.7365], ["Al", 0.4796, 0.2244, 0.7894], ["Al", 0.5296, 0.549, 0.6342], ["Al", 0.2767, 0.2742, 0.5736], ["O", 0.7066, 0.6215, 0.5163], ["O", 0.4826, 0.1901, 0.4265], ["O", 0.3529, 0.5341, 0.4019], ["Al", 0.1269, 0.7282, 0.5446], ["O", 0.2471, 0.0278, 0.4758], ["Al", 0.981, 0.9187, 0.3186], ["O", 0.6751, 0.5939, 0.4134], ["O", 0.2918, 0.4025, 0.878], ["O", 0.3782, 0.215, 0.5418], ["Al", 0.0121, 0.9076, 0.5405], ["Al", 0.8932, 0.4394, 0.6097], ["O", 0.303, 0.6424, 0.3053], ["O", 0.8722, 0.2383, 0.8471], ["O", 0.4526, 0.5792, 0.7923], ["O", 0.6645, 0.9215, 0.5178], ["O", 0.7927, 0.4965, 0.2225], ["Al", 0.3457, 0.223, 0.6764], ["O", 0.6251, 0.8727, 0.775], ["Al", 0.8094, 0.6121, 0.5703], ["O", 0.955, 0.7163, 0.5259], ["Al", 0.3786, 0.1009, 0.3653], ["Al", 0.3752, 0.2147, 0.4717], ["O", 0.5659, 0.0264, 0.6883], ["Al", 0.6456, 0.7413, 0.5327], ["Al", 0.8052, 0.3684, 0.5149], ["O", 0.8102, 0.8666, 0.7155], ["O", 0.2181, 0.6567, 0.574], ["O", 0.9877, 0.8553, 0.6527], ["O", 0.7491, 0.7085, 0.7969], ["O", 0.7246, 0.0437, 0.3109], ["Al", 0.0533, 0.7298, 0.6684], ["Al", 0.954, 0.073, 0.4483], ["Al", 0.1202, 0.5061, 0.3189], ["O", 0.8418, 0.3098, 0.657], ["O", 0.5422, 0.6979, 0.4738], ["O", 0.8988, 0.6505, 0.7152], ["O", 0.9818, 0.7269, 0.4221], ["O", 0.5685, 0.4223, 0.7848], ["O", 0.9043, 0.4206, 0.7647], ["O", 0.6251, 0.1918, 0.7951], ["O", 0.7948, 0.5457, 0.321], ["O", 0.429, 0.718, 0.8607], ["Al", 0.3218, 0.0451, 0.5668], ["O", 0.1446, 0.3648, 0.3375], ["Al", 0.3996, 0.0149, 0.685], ["O", 0.2659, 0.9305, 0.395], ["O", 0.8009, 0.1407, 0.7293], ["Al", 0.0604, 0.3413, 0.5211], ["O", 0.3495, 0.3549, 0.7298], ["Al", 0.0215, 0.0303, 0.6432], ["O", 0.3996, 0.362, 0.6283], ["O", 0.2344, 0.8572, 0.6964], ["O", 0.3163, 0.5569, 0.655], ["O", 0.2175, 0.3941, 0.5597], ["O", 0.7986, 0.8157, 0.3307], ["Al", 0.3111, 0.5755, 0.5854], ["Al", 0.2453, 0.7956, 0.7595], ["O", 0.0454, 0.9984, 0.3799], ["O", 0.8653, 0.4933, 0.4656], ["O", 0.3003, 0.1985, 0.3528], ["O", 0.5153, 0.9656, 0.4479], ["O", 0.121, 0.1009, 0.5837], ["O", 0.0244, 0.0938, 0.2988], ["O", 0.8664, 0.9776, 0.8157], ["Al", 0.0499, 0.6015, 0.4383], ["O", 0.8097, 0.4987, 0.8322], ["O", 0.7506, 0.4265, 0.5697], ["O", 0.0897, 0.2306, 0.4196], ["Si", 0.6815, 0.1609, 0.3265], ["O", 0.6821, 0.8571, 0.9016], ["O", 0.9933, 0.9489, 0.4757], ["Al", 0.594, 0.0348, 0.5313], ["Al", 0.3305, 0.92, 0.4604], ["Al", 0.4353, 0.6363, 0.3459], ["O", 0.1064, 0.3777, 0.7156], ["O", 0.6941, 0.0815, 0.5895], ["Si", 0.2081, 0.5499, 0.6982], ["O", 0.4177, 0.158, 0.7257], ["O", 0.8876, 0.0755, 0.6334], ["Al", 0.602, 0.8627, 0.4432], ["Al", 0.8262, 0.0345, 0.5636], ["O", 0.0684, 0.1337, 0.8883], ["Al", 0.9321, 0.5933, 0.7759], ["Al", 0.8199, 0.6335, 0.4594], ["O", 0.9632, 0.6234, 0.6118], ["O", 0.1551, 0.1459, 0.6879], ["Al", 0.2342, 0.2388, 0.8539], ["Al", 0.617, 0.0369, 0.7574], ["Si", 0.77, 0.8567, 0.7758], ["O", 0.4227, 0.9045, 0.7787], ["Al", 0.4473, 0.7476, 0.7905], ["O", 0.3641, 0.0969, 0.6336], ["Al", 0.7246, 0.9192, 0.3515], ["O", 0.5, 0.6401, 0.5814], ["O", 0.0954, 0.7218, 0.7939], ["O", 0.1158, 0.2212, 0.7994], ["O", 0.5531, 0.8026, 0.3755], ["Al", 0.6183, 0.1533, 0.4312], ["Al", 0.7006, 0.6226, 0.3426], ["O", 0.7179, 0.631, 0.6252], ["Si", 0.8341, 0.4619, 0.2795], ["O", 0.5127, 0.0951, 0.3315], ["O", 0.3496, 0.1872, 0.8331], ["O", 0.1909, 0.7455, 0.4782], ["O", 0.0008, 0.5126, 0.2789], ["Al", 0.4957, 0.5391, 0.4391], ["Al", 0.7471, 0.1121, 0.6564], ["O", 0.7449, 0.2161, 0.3849], ["H", 0.9827, 0.1283, 0.2745], ["H", 0.0326, 0.7534, 0.2817], ["H", 0.318, 0.7339, 0.2961], ["H", 0.8028, 0.4424, 0.1952], ["H", 0.6769, 0.7662, 0.9057], ["H", 0.752, 0.9032, 0.8744], ["H", 0.0572, 0.1457, 0.925], ["H", 0.5097, 0.7933, 0.8801]]}, "definitions": "The barrier for holes is the channel's valence edge less the insulator's, and that for electrons is the insulator's conduction edge less the channel's. By our own rule, the glass's valence edge passes over one filled level for every 20 anions, which in oxides usually puts it 0.2 to 0.7 eV under the highest, and with nitrogen can put it further. Its conduction edge passes over up to as many empty levels that are spread over fewer than ten atoms.", "run_times": ["r²SCAN and HSE06 on the channel in our DFT code, 2 runs (3 to 12 atoms): 8 to 30 s each on 16 vCPUs (AMD EPYC, Intel Xeon).", "melt, quench and vibrations of the glass with PET-MAD, 6 runs (125 atoms): 2,697 to 4,099 s each on 4 vCPUs (AMD EPYC).", "r²SCAN relaxation of the glass in our DFT code, 6 runs (125 atoms): 99 to 333 s each on 16 vCPUs (AMD EPYC, Intel Xeon).", "levels of the glass in our DFT code, once with HSE06 and twice with dielectric-dependent PBE0, 6 runs (125 atoms): 133 to 356 s each on 16 vCPUs (AMD EPYC, Intel Xeon).", "melt and quench of the film with PET-MAD, 16 runs (147 atoms): 881 to 2,013 s each on 4 vCPUs (Intel Xeon).", "relaxation of the sheet on the film with PET-MAD and D3, 16 runs (183 atoms): 422 to 798 s each on 4 vCPUs (AMD EPYC).", "r²SCAN+rVV10 relaxation of the stack in our DFT code, 16 runs (183 atoms): 65 to 716 s each on 16 vCPUs (AMD EPYC, Intel Xeon)."]}